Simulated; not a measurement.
{"formula": "Ba3(AsO4)2", "space_group": "R-3m", "property": "Seebeck coefficient against doping and temperature", "of": {"carriers": "holes"}, "method": {"name": "Boltzmann equation at a constant relaxation time, on r²SCAN's bands with spin–orbit coupling", "program": "The DFT code and BoltzTraP2 26.3.1"}, "notes": ["BoltzTraP2 interpolated the bands from 71 k-points that symmetry leaves distinct, and misses further points near the edges by about 1 meV.", "Each mass is that of one parabolic band with as many holes and the same conductivity or Seebeck coefficient.", "The values without an axis are for grains of all orientations side by side.", "While one sign of carrier conducts, the coefficient depends on how the relaxation time changes with energy, and not on its length. The second set of values has scattering in proportion to the density of states, which in doped crystals missed measurements by more, nearly always falling short, and sometimes had the wrong sign.", "Doping only moves the Fermi level in the static crystal's bands, which is crude at 10²¹ per cm³. Phonon drag and polarons are left out, and whether the crystal can be so doped or so heated isn't calculated.", "The remaining notes are on the crystal's structure and ground state.", "The gap in r²SCAN is typically 20 to 30% too narrow, by our tests."], "caution": "Some of these results are doubtful; see the notes after them.", "structure": {"cell": {"a": 5.783, "c": 21.291}, "sites": [["Ba", "3a", 0, 0, 0], ["Ba", "6c", 0, 0, 0.2061], ["As", "6c", 0, 0, 0.4071], ["O", "6c", 0, 0, 0.3279], ["O", "18h", 0.1595, 0.8405, 0.5659]], "relaxed_in": "r²SCAN", "starting_structure": "a measured one from the Crystallography Open Database"}, "values": {"net_doping_per_cm3": [1e+18, 1e+19, 1e+20, 1e+21], "seebeck_coefficient_microvolt_per_K": {"300 K": [703, 505, 312, 142], "600 K": [801, 603, 405, 212], "900 K": [848, 650, 452, 255]}, "seebeck_coefficient_with_scattering_by_density_of_states_microvolt_per_K": {"300 K": [605, 408, 217, 59], "600 K": [725, 527, 330, 142], "900 K": [793, 595, 397, 204]}, "seebeck_coefficient_by_axis_microvolt_per_K": {"a": {"300 K": [706, 508, 315, 147], "600 K": [816, 618, 420, 229], "900 K": [874, 676, 478, 283]}, "c": {"300 K": [702, 504, 310, 139], "600 K": [792, 593, 395, 201], "900 K": [829, 630, 432, 234]}}, "conductivity_over_relaxation_time_1e18_per_ohm_m_s": {"300 K": [0.0071, 0.071, 0.69, 5.7], "600 K": [0.0039, 0.039, 0.39, 3.5], "900 K": [0.0025, 0.025, 0.25, 2.4]}, "conductivity_over_relaxation_time_by_axis_1e18_per_ohm_m_s": {"a": {"300 K": [0.0039, 0.039, 0.38, 3.2], "600 K": [0.0023, 0.023, 0.23, 2.1], "900 K": [0.0016, 0.016, 0.16, 1.6]}, "c": {"300 K": [0.014, 0.14, 1.3, 11], "600 K": [0.0072, 0.071, 0.7, 6.2], "900 K": [0.0043, 0.043, 0.43, 4.0]}}, "fermi_level_below_the_valence_band_top_eV": {"300 K": [-0.14, -0.08, -0.02, 0.05], "600 K": [-0.37, -0.25, -0.13, 0.0], "900 K": [-0.62, -0.44, -0.26, -0.08]}, "conductivity_mass_in_electron_masses": {"300 K": [3.9, 4.0, 4.1, 5.0], "600 K": [7.2, 7.2, 7.3, 8.1], "900 K": [11, 11, 11, 12]}, "seebeck_mass_in_electron_masses": {"300 K": [5.1, 5.1, 5.2, 5.6], "600 K": [5.4, 5.4, 5.4, 5.3], "900 K": [5.2, 5.2, 5.2, 5.1]}, "highest_power_factor_over_relaxation_time_1e10_W_per_m_K2_s": {"300 K": 12, "600 K": 16, "900 K": 15}, "doping_at_that_power_factor_per_cm3": {"300 K": 8e+20, "600 K": 1e+21, "900 K": 1e+21}, "seebeck_coefficient_at_that_power_factor_microvolt_per_K": {"300 K": 157, "600 K": 212, "900 K": 255}, "gap_of_these_bands_eV": 5.15}, "ground_state": {"method": "r²SCAN", "program": "dft", "energy_above_hull_meV_per_atom": 0, "magnetic_order": "none"}, "notes_on_the_results": {"notes": ["The bands have a gap of 5.15 eV, against a gap of 5.17 eV without spin–orbit coupling.", "Within 0.3 eV of their top, the valence bands have maxima at the zone-boundary point k = (0, 0, 1.5) (one valley), at the zone-boundary point k = (0, 0, 1.5) (one valley, 0.03 eV lower), at the zone-boundary point k = (0, 0, 1.5) (one valley, 0.23 eV lower) and at the zone-boundary point k = (0, 0.5, 1) (3 valleys, 0.29 eV lower). Here k is in the reciprocal axes of the conventional cell. Valleys with a barrier of under 15 meV between them count as one.", "The highest power factor is sought among the dopings of 10¹⁷ to 10²¹ per cm³ that give the coefficient the carriers' own sign, and leave the Fermi level within 0.5 eV of the gap. At 600 and 900 K it is still rising at one of those limits."], "on_the_method": {"known_error": "In our only tests with gaps over 1 eV in r²SCAN, on three oxides and TiCoSb, whose gaps reach 2.2 eV, it fell short of all 14 measured coefficients, typically by a third."}}, "run_times": {"this_property": ["r²SCAN+SOC single point with band energies, 3 runs (13 atoms, 4×4×4 k-mesh): from 9 s (bands at 19 k-points) to 24 s (bands at 64 k-points) on 16 vCPUs (AMD EPYC), summing to 47 s.", "BoltzTraP2, band interpolation and Boltzmann transport (13 atoms, 15 bands, 71 irreducible k-points): 5 s on 4 vCPUs (AMD EPYC).", "BoltzTraP2, band interpolation and search for valleys (13 atoms, 15 bands, 71 irreducible k-points): 2 s on 4 vCPUs (AMD EPYC).", "Together these used 13 vCPU-minutes."]}}